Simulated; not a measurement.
{"formula": "Sc6Co5Rh", "space_group": "Cmmm", "property": "magnetocrystalline anisotropy and orbital moments", "method": {"name": "r²SCAN with spin–orbit coupling, in the projected form, by second variation, summed by tetrahedra", "program": "dft", "known_error": "On 20 ferromagnetic metals in our tests, given their measured structures and orders, it had the measured easy direction for 16 and the anisotropy constant within a factor of two for 10, but another order can reverse its sign. r²SCAN has no unique form for spins that can tilt. On 60 random magnets with small cells, in the DFT code but with smearing, older PAW data and coarser k-meshes, the spin–orbit part in its multicollinear form, which we trust less, differed from the projected form's by a median of 21%, and had the other sign for 6. In the projected form, second variation came within 10% of self-consistent runs for 56 of the 58 of those that had both."}, "notes": ["The anisotropy is for 0 K, and includes the dipolar energy. We haven't tested the orbital moments against measurements.", "The remaining notes are on the crystal's structure and ground state.", "r²SCAN puts the magnetic metals Cr, Fe and Co too low in energy beside many of their compounds, so one that has been made can seem unstable, most of all where that element is among its competing phases.", "r²SCAN can give a metal moments that are too large, or that the real one lacks, and can choose the wrong order."], "caution": "The crystal's structure or ground state is in some doubt; see the notes after the results.", "structure": {"cell": {"a": 4.483, "b": 13.445, "c": 6.249}, "sites": [["Sc", "4k", 0, 0, 0.2466], ["Sc", "8n", 0, 0.3322, 0.2485], ["Co", "2b", 0.5, 0, 0], ["Co", "4i", 0, 0.1661, 0], ["Co", "4j", 0, 0.1666, 0.5], ["Rh", "2c", 0.5, 0, 0.5]], "relaxed_in": "r²SCAN", "starting_structure": "a calculated one from the Alexandria database"}, "values": {"anisotropy_constant_MJ_per_m3": 0.0043, "anisotropy_energy_meV_per_magnetic_atom": 0.001, "hard_axis": "c", "direction_is_clear_of_the_k_point_error": false, "orbital_moments_μB": {"spins along b": {"Sc1": -0.003, "Co1": 0.045, "Co2": 0.044, "Co3": 0.047, "Rh": 0.007}, "spins along a": {"Sc1": 0.0, "Co1": 0.045, "Co2": 0.045, "Co3": 0.046, "Rh": 0.007}}}, "ground_state": {"method": "r²SCAN", "program": "dft", "energy_above_hull_meV_per_atom": 4, "magnetic_order": "ferrimagnetic", "kind_of_order_is_decided_in_this_method": false}, "notes_on_the_results": {"notes": ["In the calculated order, spins are opposed in all of the Co2–Co3 pairs at 3.12 Å and in none of the Co1–Co2 pairs at 3.16 Å. An element's sites are numbered as they come in the structure. The real crystal's pattern can be another.", "Spin–orbit coupling is added to the collinear state by second variation. In r²SCAN the spin moments within atomic spheres are Sc1 −0.09, Sc2 −0.04, Co1 1.26, Co2 1.22, Co3 −1.27, Rh −0.13 μB.", "The easiest direction comes out as b. Spins along a cost 0.0010 meV per magnetic atom more, and along c, the hardest, 0.2619. The barrier between the first two is K = 0.004 MJ/m³, to within about 0.007 from the k-points and how they are summed. K is too near its error, so which direction is easier isn't settled.", "In meV per magnetic atom, the energy along a less that along b is made of +0.0009 from spin–orbit coupling in second variation with smearing, +0.0001 from removing the smearing and +0.0000 from the dipolar fields between the atoms (without a sample's shape). Half the change in each element's spin–orbit energy is Sc −0.0005, Co +0.0020, Rh −0.0006. That splits what two elements cause together equally between them, and would add up to the first part if second order were exact.", "Orbital moments are means over a site's atoms, projected on orthogonalised (Löwdin) atomic orbitals, in second variation, and positive where parallel to the atom's spin.", "The dipolar part is summed over the spin density of the run without spin–orbit coupling. It leaves out each atom's field on itself, taking an atom to be all the points that lie nearest to it.", "In its projected form, r²SCAN sees the spin density only along the direction that is being tested, so a tilt of the spins away from that direction has no exchange field.", "The finest k-mesh has 2,400 points. The directions' energies are summed on it by tetrahedra, which have no smearing but converge more slowly with the k-mesh. The density, the spin and orbital moments and the elements' shares have a Gaussian smearing of 0.1 eV. The PAW data and the cutoff, of 561 eV, are the defaults of the DFT code.", "The remaining notes are on the crystal's structure and ground state.", "The magnetic order is undecided, since the lowest states are too close to rank with confidence."]}, "run_times": {"this_property": ["r²SCAN single point (12 atoms, 300 k-points, spin-polarised): 63 s on 8 vCPUs (Intel Xeon).", "NumPy and SciPy, dipolar sum over the spin density: 9 s on 8 vCPUs (Intel Xeon).", "r²SCAN single point with force-theorem magnetic anisotropy, continued from the converged state (12 atoms, 300 k-points, 2,400-point k-mesh for the non-self-consistent bands, spin-polarised): 8.1 min on 8 vCPUs (Intel Xeon).", "Together these used 74 vCPU-minutes."]}}